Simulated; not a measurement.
{"formula": "Ba2Cu3F10", "space_group": "C2/m", "property": "effective masses", "method": {"name": "r²SCAN without spin–orbit coupling or phonons, as the bare bands' conductivity masses, averaged over each edge's carriers at 300 K", "program": "The DFT code and BoltzTraP2 26.3.1"}, "notes": ["A carrier's mass is the harmonic mean over directions.", "The distance to the next band is the least at one k-point, among the states within 0.1 eV of the edge.", "A density-of-states mass is that of one band with both spins which would hold as many carriers.", "The moments are held in their order, which a real crystal may have lost at 300 K. Another order, even of nearly the same energy, can halve or double a heavy mass.", "Values are capped at 50 mₑ. A heavier mass is only rough, and the interpolation's noise can make it far too light.", "Coordinates of k are in the reciprocal axes of the conventional cell.", "The remaining notes are on the crystal's structure and ground state.", "r²SCAN can choose the wrong magnetic order, or give one to a crystal that really has none."], "caution": "Some of these results are doubtful; see the notes after them.", "structure": {"cell": {"a": 18.063, "b": 6.003, "c": 8.037, "beta": 110.85}, "sites": [["Ba", "4i", 0.1143, 0, 0.7315], ["Ba", "4i", 0.2113, 0, 0.3045], ["Cu", "4g", 0, 0.2438, 0], ["Cu", "4i", 0.3241, 0, 0.9821], ["Cu", "4i", 0.425, 0, 0.5401], ["F", "4e", 0.25, 0.25, 0], ["F", "4h", 0, 0.2826, 0.5], ["F", "4i", 0.0214, 0, 0.1975], ["F", "4i", 0.2702, 0, 0.7328], ["F", "4i", 0.364, 0, 0.2323], ["F", "4i", 0.4784, 0, 0.8166], ["F", "8j", 0.1081, 0.2285, 0.0271], ["F", "8j", 0.1524, 0.269, 0.4912]], "relaxed_in": "r²SCAN", "starting_structure": "a calculated one from the Alexandria database"}, "values": {"electron_mass_mₑ": 48, "electron_masses_by_direction_mₑ": {"along b": 18, "at 5° from c": "over 50", "at 5° from the normal to the bc plane": "over 50"}, "electron_density_of_states_mass_mₑ": 11, "effective_density_of_conduction_states_at_300_K_per_cm3": 8.8e+20, "conduction_bottom_at": "zone-boundary point k = (0.5, 0.5, 0)", "distance_to_the_next_conduction_band_of_its_spin_eV": 0.16, "distance_to_the_conduction_bottom_of_the_other_spin_eV": 3.73, "hole_mass_mₑ": 2.1, "hole_masses_by_direction_mₑ": {"along b": 0.96, "along a": 2.8, "normal to the ab plane": "over 50"}, "hole_density_of_states_mass_mₑ": 2.6, "effective_density_of_valence_states_at_300_K_per_cm3": 1e+20, "valence_top_at": "zone-boundary point k = (1, 0, 0)", "distance_to_the_next_valence_band_of_its_spin_eV": 0.01, "distance_to_the_valence_top_of_the_other_spin_eV": 0.8}, "ground_state": {"method": "r²SCAN", "program": "dft", "energy_above_hull_meV_per_atom": 22, "magnetic_order": "ferromagnetic", "kind_of_order_is_decided_in_this_method": false}, "notes_on_the_results": {"notes": ["Electrons, whose edge lies at the zone-boundary point k = (0.5, 0.5, 0): 18.4 mₑ along b, 160 at 5° from c and 770 at 5° from the normal to the bc plane, with a harmonic mean of 48.4. Their density-of-states mass, that of one band with both spins which would hold as many carriers as all their valleys do, is 10.7 mₑ. At the edge's own wavevector, the next band of its spin lies 0.25 eV higher. Among the states within 0.1 eV of the edge, that vertical distance falls to about 0.16 eV. The other spin's edge lies about 3.73 eV higher.", "Holes, whose edge lies at the zone-boundary point k = (1, 0, 0): 0.96 mₑ along b, 2.78 along a and over 2000 normal to the ab plane, with a harmonic mean of 2.14. Their density-of-states mass, that of one band with both spins which would hold as many carriers as all their valleys do, is 2.59 mₑ. At the edge's own wavevector, the next band of its spin lies 0.11 eV lower. Among the states within 0.1 eV of the edge, that vertical distance falls to about 0.01 eV. The other spin's edge lies about 0.80 eV lower.", "HSE06 puts the conduction bottom at zone-boundary point k = (0.5, 0.5, −0.5), so the electrons' masses may differ from these.", "HSE06 puts the valence top at zone-boundary point k = (1, 0, −0.5), so the holes' masses may differ from these.", "The gap of these bands, 0.11 eV, is well under HSE06's, 3.55, but HSE06 can overstate the gaps of such compounds, so either may be the nearer.", "The remaining notes are on the crystal's structure and ground state.", "The magnetic order is undecided, since the lowest states are too close to rank with confidence.", "Without a U, the gap in r²SCAN of a compound with moments on an open d shell can be several times too narrow."], "on_the_method": {"known_error": "We have no test on magnets or on bands as narrow as its electrons', whose masses depend strongly on the functional, and whose real carriers often hop as small polarons."}}, "run_times": {"this_property": ["r²SCAN single point with band energies, 8 runs (30 atoms, 128 k-points, spin-polarised): from 36 s (bands at 2 k-points) to 2.3 min (bands at 253 k-points) on 16 vCPUs (AMD EPYC), summing to 12 min.", "BoltzTraP2, band interpolation and Boltzmann transport (30 atoms, 6 bands, 458 irreducible k-points): 4 s on 4 vCPUs (AMD EPYC).", "Together these used 3.3 vCPU-hours."]}}